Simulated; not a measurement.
{"material": "amorphous SiO₂/largely crystalline HfO₂ with an oxide layer of 50% Sc and 50% Te", "family": "dipole layers between amorphous silica and largely crystalline hafnia", "design": {"dopant": "Sc", "codopant": "Te", "share": 50}, "added_cations_1e14_per_cm2": {"Sc": 3.63, "Te": 3.63}, "method": "Learned potentials made this structure. NEP89 quenched the two films, and PET-MAD relaxed them, and then, with every mass set to 25 u, melted the middle of the stack at 5000 K, held it at 3200 K for 4.5 ps, cooled it to 1400 K in 9 ps and then to 100 K, and relaxed it. r²SCAN at 500 eV (PAW, Γ point, dipole correction) then relaxed it for up to 12 steps, towards 0.12 eV/Å. Atoms tagged 0 stayed where the potentials put them, and those tagged 2 moved as one body. The undoped stacks' and crystalline oxides' values were calculated beforehand in the DFT code, with the same PAW files. A threshold shift is the vacuum step of a blank, which is the same stack with a layer of HfO₂, less this stack's.", "check_against_measurements": "This method missed its check: for six elements, differences between mean shifts were 0.32 V off, where 0.25 was allowed and predicting no change gives 0.44. That supports a large change's direction, and not its size. The other quantities are unchecked. Measured with Sc alone, in other stacks: −0.05 V for a whole film of its oxide, with fixed charge taken out (Adachi et al., ECS Transactions 11(4), 157, 2007). No measured shift was compared for Te.", "limits": "There is no silicon channel, gate metal or fixed charge, and the layer was put at the interface by hand. The potentials have no explicit long-range electrostatics. PET-MAD's energies favour large dipoles more than r²SCAN's do, so it probably exaggerates differences between layers. The slab's free faces can set its gap. The melt's height is fixed by an assumed volume for each oxide, which the added thickness mostly repeats.", "note": "This is one small glass. Its step scatters from glass to glass by 0.6 to 1.2 V, depending on the layer, so only the mean of many is a prediction. A state's shares are as the DFT code divides it among the atoms, and another division would give other shares.", "zero_of_the_shifts": "The blank only adds HfO₂ to HfO₂, which should shift nothing, yet its vacuum step lies 0.26 ± 0.05 V from that of the stack with no layer, for an unknown cause. So the zero of these shifts is unsure by about that much, and those from the blank were mostly more negative than the measured ones.", "threshold_shift_of_all_cells_V": {"mean": -0.511, "standard_error": 0.065, "cells": 126, "mean_from_the_stack_with_no_layer": -0.248}, "r2SCAN": {"vacuum_step_hafnia_less_silica_eV": -1.322, "slab_gap_eV": 3.985, "highest_filled_state_shares": {"Si": 0.0, "O": 0.91, "Hf": 0.02, "Te": 0.02, "Sc": 0.05}, "lowest_empty_state_shares": {"Si": 0.0, "O": 0.48, "Hf": 0.12, "Te": 0.36, "Sc": 0.03}, "threshold_shift_V": -0.595, "largest_force_left_eV_per_angstrom": 0.091, "dopants": {"Sc": {"effective_coordination_number": 4.98, "oxygen_bond_angstrom": 2.087, "share_of_its_oxygens_on_Si": 0.4, "share_of_its_oxygens_on_Hf": 0.55}, "Te": {"effective_coordination_number": 3.13, "oxygen_bond_angstrom": 1.908, "share_of_its_oxygens_on_Si": 0.18, "share_of_its_oxygens_on_Hf": 0.36}}, "Si_O_Si_bridges": 43, "oxygens_on_one_Si": 10, "O_O_bonds": 0}, "structure_from_the_learned_potentials": {"cell_angstrom": [10.5, 10.5, 29.0], "elements": "Si Si O O Si O Si O O O O O Si O O O Si O O O O Si O O Si O O O O O Si O O O O O O Si O O Si O O O Si O O O O O O Si O Si O O O Si O Si Si O Si Si Si Si Si O Si O Si O O O O Hf O Hf O O Hf O O Hf Hf Hf O Hf Hf O Hf O O O O O O O O Hf Hf O O O Hf Hf O Hf O O O O O Hf O O Hf Hf O O O Hf O O O O O Hf O O O Hf Hf O O O O Hf Hf Hf O O O O Te Sc Sc Te Sc Sc O O O O O O O O O Te O O O Te O O", "tags": "1110110010101001010011110011100110001110111001110010000001111010000001102221222211111211211112222121222122122211211222111121112111222122112121211111111111111111111111", "positions_angstrom": [[0.595, 7.476, 14.086], [9.364, 9.071, 16.216], [9.275, 7.778, 9.897], [8.092, 8.083, 7.621], [0.249, 2.984, 9.005], [2.014, 7.606, 14.928], [3.524, 4.917, 7.646], [3.116, 3.634, 6.702], [2.037, 9.492, 10.509], [4.098, 6.416, 5.154], [4.236, 3.417, 11.276], [0.769, 2.7, 5.725], [1.707, 9.589, 12.131], [2.774, 8.664, 6.124], [2.64, 6.227, 7.287], [7.735, 1.39, 9.458], [5.498, 5.743, 5.786], [0.242, 4.307, 9.925], [1.29, 6.825, 5.198], [4.812, 10.078, 5.718], [4.471, 8.702, 10.116], [4.512, 4.793, 10.434], [9.371, 5.602, 18.19], [3.9, 0.729, 10.704], [6.309, 0.128, 5.912], [5.06, 5.32, 7.293], [6.704, 7.564, 10.408], [4.307, 6.249, 11.14], [3.476, 4.657, 9.218], [6.863, 2.955, 7.356], [2.055, 2.389, 6.681], [5.234, 2.174, 9.135], [0.672, 8.535, 12.826], [10.346, 6.828, 7.54], [1.585, 2.335, 8.24], [8.13, 5.674, 8.634], [3.102, 9.348, 12.939], [7.772, 2.055, 10.919], [6.276, 1.864, 11.529], [6.619, 6.899, 5.73], [0.025, 1.68, 11.664], [0.013, 1.726, 10.054], [8.271, 8.565, 12.382], [3.594, 10.123, 8.153], [2.75, 7.057, 5.893], [8.339, 5.942, 11.32], [6.08, 4.817, 10.025], [8.864, 1.38, 11.908], [6.418, 1.572, 5.153], [9.166, 7.465, 5.299], [0.43, 3.002, 12.446], [3.431, 10.082, 6.547], [10.021, 4.987, 5.788], [7.791, 7.989, 6.013], [2.642, 0.963, 6.183], [6.151, 4.342, 5.179], [6.517, 0.387, 7.498], [5.23, 7.652, 11.056], [2.938, 2.731, 14.994], [3.459, 9.912, 9.792], [4.864, 2.022, 10.704], [9.66, 3.036, 7.708], [7.67, 5.035, 10.076], [9.029, 7.041, 8.46], [10.364, 6.546, 5.929], [6.956, 3.012, 5.722], [6.589, 1.735, 8.383], [8.534, 3.008, 5.326], [9.867, 3.431, 6.134], [6.468, 8.996, 18.256], [8.185, 7.626, 11.122], [7.341, 9.453, 5.46], [5.938, 7.292, 23.841], [8.33, 9.041, 21.833], [3.13, 0.292, 23.788], [5.473, 7.262, 18.645], [5.609, 2.042, 22.03], [9.747, 0.288, 22.319], [5.937, 0.292, 23.841], [3.08, 9.043, 21.831], [0.215, 7.21, 18.587], [10.18, 3.671, 16.168], [6.924, 3.812, 19.968], [2.96, 2.024, 19.74], [0.05, 3.906, 18.281], [7.081, 9.041, 23.418], [1.672, 7.276, 19.999], [8.01, 2.08, 19.686], [4.496, 7.292, 22.314], [4.593, 0.122, 16.508], [2.798, 9.026, 19.732], [6.724, 2.156, 18.078], [9.48, 3.883, 20.11], [5.609, 5.541, 22.029], [3.08, 2.043, 21.832], [0.688, 0.289, 23.844], [3.08, 5.545, 21.832], [2.361, 0.114, 15.22], [8.378, 3.793, 23.793], [8.024, 5.548, 19.732], [1.833, 5.539, 23.419], [5.937, 3.793, 23.842], [0.358, 9.04, 22.031], [6.319, 0.203, 13.766], [7.082, 5.541, 23.419], [1.833, 2.04, 23.419], [6.989, 0.35, 19.917], [7.082, 2.041, 23.419], [0.688, 3.79, 23.847], [3.128, 3.792, 23.787], [9.464, 7.346, 20.152], [6.924, 7.294, 20.099], [8.33, 2.043, 21.834], [3.784, 7.465, 13.737], [4.179, 2.188, 18.257], [3.13, 7.292, 23.79], [9.745, 7.29, 22.319], [4.496, 3.793, 22.315], [3.873, 8.563, 18.108], [1.358, 5.603, 18.102], [1.342, 8.933, 18.025], [2.778, 5.478, 19.682], [0.358, 5.54, 22.032], [1.71, 0.39, 19.638], [10.303, 10.396, 16.316], [0.913, 0.499, 12.326], [0.357, 2.04, 22.034], [5.486, 3.81, 18.424], [1.422, 1.811, 17.32], [4.203, 7.29, 20.234], [0.689, 7.29, 23.844], [1.834, 9.038, 23.418], [9.745, 3.789, 22.32], [4.456, 8.458, 15.214], [8.379, 7.292, 23.794], [8.379, 0.29, 23.792], [9.525, 0.033, 20.013], [7.932, 9.073, 19.699], [4.497, 0.293, 22.316], [0.167, 0.316, 18.337], [5.608, 9.043, 22.028], [9.545, 2.041, 18.339], [8.33, 5.544, 21.834], [10.023, 7.893, 15.298], [8.127, 10.361, 13.815], [2.883, 9.02, 16.445], [4.535, 10.468, 14.633], [3.452, 4.471, 15.789], [5.494, 0.449, 18.29], [10.115, 4.73, 12.07], [9.228, 8.696, 17.834], [4.197, 3.851, 20.188], [8.58, 1.647, 14.834], [8.747, 4.238, 13.608], [5.344, 7.961, 12.618], [6.626, 5.616, 18.193], [3.95, 5.496, 14.279], [0.401, 6.059, 13.372], [1.68, 3.608, 19.548], [8.466, 3.5, 15.268], [4.112, 5.58, 18.218], [8.221, 3.605, 10.666], [7.928, 9.433, 15.546], [1.298, 1.667, 15.402], [4.195, 0.196, 20.09], [5.149, 3.925, 16.283]]}, "structure_after_r2SCAN": {"cell_angstrom": [10.5, 10.5, 29.0], "elements": "Si Si O O Si O Si O O O O O Si O O O Si O O O O Si O O Si O O O O O Si O O O O O O Si O O Si O O O Si O O O O O O Si O Si O O O Si O Si Si O Si Si Si Si Si O Si O Si O O O O Hf O Hf O O Hf O O Hf Hf Hf O Hf Hf O Hf O O O O O O O O Hf Hf O O O Hf Hf O Hf O O O O O Hf O O Hf Hf O O O Hf O O O O O Hf O O O Hf Hf O O O O Hf Hf Hf O O O O Te Sc Sc Te Sc Sc O O O O O O O O O Te O O O Te O O", "tags": "1110110010101001010011110011100110001110111001110010000001111010000001102221222211111211211112222121222122122211211222111121112111222122112121211111111111111111111111", "positions_angstrom": [[0.573, 7.036, 13.764], [9.324, 8.51, 15.837], [9.295, 7.738, 9.904], [8.092, 8.083, 7.621], [0.222, 2.854, 8.98], [1.991, 7.181, 14.571], [3.524, 4.917, 7.646], [3.116, 3.634, 6.702], [2.001, 9.314, 10.284], [4.098, 6.416, 5.154], [4.185, 3.357, 11.232], [0.769, 2.7, 5.725], [1.61, 9.2, 11.888], [2.774, 8.664, 6.124], [2.64, 6.227, 7.287], [7.711, 1.337, 9.447], [5.498, 5.743, 5.786], [0.229, 4.139, 9.934], [1.29, 6.825, 5.198], [4.812, 10.078, 5.718], [4.506, 8.641, 10.043], [4.514, 4.737, 10.434], [9.408, 4.971, 17.733], [3.871, 0.636, 10.7], [6.309, 0.128, 5.912], [5.06, 5.32, 7.293], [6.727, 7.507, 10.405], [4.348, 6.201, 11.21], [3.466, 4.704, 9.227], [6.863, 2.955, 7.356], [2.055, 2.389, 6.681], [5.209, 2.133, 9.123], [0.578, 8.091, 12.497], [10.346, 6.828, 7.54], [1.585, 2.335, 8.24], [8.13, 5.674, 8.634], [3.009, 8.842, 12.622], [7.729, 1.98, 10.914], [6.231, 1.837, 11.511], [6.619, 6.899, 5.73], [0.004, 1.373, 11.523], [-0.024, 1.518, 9.918], [8.271, 8.36, 12.406], [3.594, 10.123, 8.153], [2.75, 7.057, 5.893], [8.347, 5.832, 11.289], [6.073, 4.772, 10.016], [8.838, 1.218, 11.808], [6.418, 1.572, 5.153], [9.166, 7.465, 5.299], [0.511, 2.634, 12.326], [3.431, 10.082, 6.547], [10.021, 4.987, 5.788], [7.791, 7.989, 6.013], [2.642, 0.963, 6.183], [6.151, 4.342, 5.179], [6.517, 0.387, 7.498], [5.266, 7.659, 11.043], [2.877, 2.298, 14.556], [3.454, 9.832, 9.748], [4.819, 1.954, 10.688], [9.66, 3.036, 7.708], [7.669, 4.966, 10.043], [9.029, 7.041, 8.46], [10.364, 6.546, 5.929], [6.956, 3.012, 5.722], [6.589, 1.735, 8.383], [8.534, 3.008, 5.326], [9.867, 3.431, 6.134], [6.508, 8.346, 17.775], [8.214, 7.49, 11.109], [7.341, 9.453, 5.46], [5.952, 6.644, 23.358], [8.345, 8.393, 21.351], [3.145, -0.357, 23.306], [5.499, 6.631, 18.162], [5.624, 1.394, 21.547], [9.762, -0.36, 21.836], [5.952, -0.356, 23.359], [3.095, 8.395, 21.349], [0.251, 6.588, 18.124], [10.265, 3.176, 15.768], [6.947, 3.175, 19.484], [3.01, 1.39, 19.254], [0.117, 3.272, 17.865], [7.096, 8.393, 22.936], [1.689, 6.654, 19.537], [8.027, 1.442, 19.206], [4.51, 6.644, 21.832], [4.708, -0.572, 15.984], [2.803, 8.413, 19.274], [6.756, 1.526, 17.589], [9.502, 3.244, 19.651], [5.624, 4.893, 21.546], [3.094, 1.395, 21.349], [0.703, -0.36, 23.362], [3.094, 4.897, 21.35], [2.452, -0.353, 14.819], [8.393, 3.144, 23.31], [8.047, 4.914, 19.249], [1.848, 4.891, 22.937], [5.952, 3.145, 23.36], [0.373, 8.392, 21.549], [6.464, -0.082, 13.407], [7.097, 4.893, 22.937], [1.848, 1.391, 22.937], [7.006, -0.288, 19.424], [7.097, 1.392, 22.937], [0.702, 3.142, 23.365], [3.143, 3.143, 23.305], [9.483, 6.702, 19.681], [6.932, 6.65, 19.619], [8.344, 1.395, 21.352], [3.667, 6.883, 13.365], [4.216, 1.532, 17.751], [3.144, 6.644, 23.308], [9.76, 6.641, 21.837], [4.511, 3.144, 21.832], [3.914, 7.99, 17.69], [1.398, 4.98, 17.661], [1.358, 8.342, 17.581], [2.814, 4.862, 19.216], [0.372, 4.891, 21.55], [1.736, -0.218, 19.182], [10.308, 9.795, 15.887], [0.78, 0.087, 12.133], [0.372, 1.392, 21.552], [5.52, 3.163, 17.938], [1.443, 1.27, 16.91], [4.22, 6.625, 19.751], [0.704, 6.641, 23.362], [1.849, 8.39, 22.936], [9.76, 3.141, 21.838], [4.43, 7.687, 14.912], [8.394, 6.644, 23.311], [8.394, -0.358, 23.309], [9.543, -0.585, 19.549], [7.948, 8.431, 19.232], [4.512, -0.355, 21.834], [0.195, -0.276, 17.895], [5.623, 8.394, 21.546], [9.558, 1.43, 17.872], [8.344, 4.896, 21.352], [9.948, 7.309, 14.931], [8.249, 10.101, 13.651], [2.97, 8.548, 16.037], [4.779, 9.632, 14.088], [3.449, 3.966, 15.384], [5.54, -0.201, 17.78], [10.103, 4.342, 11.919], [9.225, 8.085, 17.426], [4.241, 3.205, 19.693], [8.4, 1.32, 14.784], [8.692, 3.811, 13.385], [5.319, 7.964, 12.609], [6.654, 4.978, 17.709], [3.905, 4.928, 13.827], [0.538, 5.606, 13.084], [1.73, 2.982, 19.116], [8.472, 3.17, 15.09], [4.127, 4.955, 17.73], [8.206, 3.518, 10.612], [7.9, 8.973, 15.211], [1.358, 1.149, 14.981], [4.219, -0.43, 19.62], [5.136, 3.362, 15.808]]}, "run_times": ["melt and quench of 2 cells with the learned potential PET-MAD, 64 runs (166 atoms): 2,055 to 4,814 s each on 4 vCPUs (AMD EPYC, Intel Xeon).", "r²SCAN relaxation, 128 runs (166 atoms): 116 to 928 s each on 16 vCPUs (AMD EPYC, Intel Xeon).", "HSE06 single point, 4 runs (166 atoms): 445 to 542 s each on 16 vCPUs (AMD EPYC)."]}